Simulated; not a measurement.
{"material": "β-Al₀.₅Ga₁.₅O₃/β-Al₁.₅In₀.₂₅Ga₀.₂₅O₃ on β-Ga₂O₃(001)", "family": "junctions of β-Ga₂O₃'s alloys", "design": {"substrate": "beta-Ga2O3", "face": "001", "first": "beta-Al0.5Ga1.5O3", "second": "beta-Al1.5In0.25Ga0.25O3"}, "junction": "β-Al₀.₅Ga₁.₅O₃/β-Al₁.₅In₀.₂₅Ga₀.₂₅O₃ on β-Ga₂O₃(001)", "structure": "β-gallia", "substrate": "β-Ga₂O₃", "face": "(001)", "method": {"program": "dft", "version": "0.2.0 for most permittivities and relaxations of superlattices", "settings": "PAW at 520 eV. Each layer is relaxed in r²SCAN as a strained bulk crystal. Its band edges are those of a dielectric-dependent hybrid, which is PBE0 with its share of exact exchange set once to the inverse of the layer's electronic permittivity in r²SCAN. r²SCAN adds the shifts from a finer k-mesh and from spin–orbit coupling. The potentials at the atoms of an r²SCAN superlattice line up the two layers, whose middles are held while the interfaces relax, and the barriers are the mean of its two interfaces'."}, "check_against_measurements": {"summary": "The barrier for electrons was compared with 10 measured junctions of β-(Al,Ga)₂O₃ on β-Ga₂O₃ (Bhuiyan et al., 2020, 2021 and 2023; Wakabayashi et al., 2018), each a valence offset from photoemission plus measured gaps, with up to 52% Al, which was rounded to eighths. Its mean error was 0.07 eV in a value and 0.12 eV in a change between two junctions, but nine of the ten come from one laboratory and are uncertain by 0.15 to 0.2 eV, and four are on (100), which isn't offered here since its calculated value depends by up to 0.2 eV on where the alloy's cell is cut. The barrier for holes, on which the type of alignment rests, failed its check, and the face's effect, alloys with In or more Al, other substrates and the gaps are unchecked.", "properties": {"barrier for electrons": {"bar": "met", "least_change_taken_as_resolved": "0.2 eV"}}, "failed": {"barrier for holes": "an error in a change of 0.133 eV, against a bar of 0.06 and 0.125 for predicting no change"}}, "warnings": "An alloy is one small ordered cell, the interfaces are undoped, and the atoms don't vibrate. Whether a layer could be grown, or would relax its strain, separate or take another structure, is untested.", "definitions": "The barrier for electrons is the second layer's conduction edge less the first's, and that for holes is the first's valence edge less the second's. Of the four methods, the last is the result, and the only one that the check against measurements speaks of. The substrate only sets the lattice in the plane. Strain is positive under tension, against a lattice that in an alloy is interpolated linearly between calculated ones.", "barriers_from_the_first_layer_into_the_second_eV": {"r²SCAN": {"electrons": 0.484, "holes": 0.046}, "HSE06": {"electrons": 0.409, "holes": 0.078}, "dielectric-dependent hybrid": {"electrons": 0.519, "holes": 0.299}, "that hybrid with spin–orbit coupling": {"electrons": 0.52, "holes": 0.299}}, "calculated_alignment": "straddling (type I)", "layers": [{"material": "β-Al₀.₅Ga₁.₅O₃", "is_an_ordered_model_of_an_alloy": true, "strains_along_the_cell_vectors_in_the_plane_percent": [0.92, 1.06], "principal_strains_in_the_plane_percent": [0.92, 1.06], "strain_along_the_growth_percent": -0.59, "mean_bonds_A": {"Al–O": 1.951, "Ga–O": 1.999, "Ga–O in tetrahedra": 1.849}, "electronic_permittivity_r2scan": 3.57, "share_of_exact_exchange": 0.28, "orbitals_of_the_edges_r2scan": {"valence": {"O 2p": 0.985, "Ga 3d": 0.01}, "conduction": {"O 2s": 0.305, "O 2p": 0.045, "Al 3s": 0.077, "Ga 4s": 0.563, "Ga 4p": 0.009}}, "gap_eV": {"r²SCAN": 3.231, "HSE06": 4.358, "dielectric-dependent hybrid": 5.39, "that hybrid with spin–orbit coupling": 5.391}, "structure_before_relaxing_A": {"symbols": ["O", "O", "O", "O", "O", "O", "O", "O", "O", "O", "O", "O", "Al", "Ga", "Al", "Ga", "Ga", "Ga", "Ga", "Ga"], "cell": [[12.254, 0.0, 0.0], [0.0, 3.039, 0.0], [-1.37286, 0.0, 5.559952]], "positions": [[1.870895, 0.0, 0.611595], [7.997895, 1.5195, 0.611595], [5.725159, 0.0, 1.428908], [11.852159, 1.5195, 1.428908], [9.534118, 0.0, 2.429699], [3.407118, 1.5195, 2.429699], [1.347022, 0.0, 3.130253], [7.474022, 1.5195, 3.130253], [5.155981, 0.0, 4.131044], [-0.971019, 1.5195, 4.131044], [9.010245, 0.0, 4.948357], [2.883245, 1.5195, 4.948357], [7.656562, 0.0, 1.745825], [1.529562, 1.5195, 1.745825], [3.224578, 0.0, 3.814127], [9.351578, 1.5195, 3.814127], [10.869704, 0.0, 1.13979], [4.742704, 1.5195, 1.13979], [0.011436, 0.0, 4.420162], [6.138436, 1.5195, 4.420162]]}, "structure_after_relaxing_A": {"symbols": ["O", "O", "O", "O", "O", "O", "O", "O", "O", "O", "O", "O", "Al", "Ga", "Al", "Ga", "Ga", "Ga", "Ga", "Ga"], "cell": [[12.254, 0.0, 0.0], [0.0, 3.039, 0.0], [-1.407166, 0.0, 5.559768]], "positions": [[1.867598, 0.0, 0.611513], [7.915842, 1.5195, 0.636175], [5.770689, 0.0, 1.440242], [11.859585, 1.5195, 1.445513], [9.446113, -0.0, 2.381361], [3.41795, 1.5195, 2.460715], [1.400721, 0.0, 3.178407], [7.428883, 1.5195, 3.099052], [5.076145, -0.0, 4.119525], [-1.012752, 1.5195, 4.114254], [8.979236, -0.0, 4.948254], [2.930992, 1.5195, 4.923593], [7.609918, -0.0, 1.73803], [1.535847, 1.5195, 1.765128], [3.236915, 0.0, 3.821738], [9.310986, 1.5195, 3.79464], [10.857076, 0.0, 1.156322], [4.765318, 1.5195, 1.150138], [-0.010243, 0.0, 4.403445], [6.081516, 1.5195, 4.40963]]}}, {"material": "β-Al₁.₅In₀.₂₅Ga₀.₂₅O₃", "is_an_ordered_model_of_an_alloy": true, "strains_along_the_cell_vectors_in_the_plane_percent": [1.26, 1.67], "principal_strains_in_the_plane_percent": [1.26, 1.67], "strain_along_the_growth_percent": -0.44, "mean_bonds_A": {"In–O": 2.14, "Al–O": 1.965, "Al–O in tetrahedra": 1.787, "Ga–O in tetrahedra": 1.836}, "electronic_permittivity_r2scan": 3.22, "share_of_exact_exchange": 0.311, "orbitals_of_the_edges_r2scan": {"valence": {"O 2p": 0.978, "Al 3p": 0.014}, "conduction": {"O 2s": 0.275, "O 2p": 0.114, "In 5s": 0.211, "Al 3s": 0.206, "Al 3p": 0.02, "Ga 4s": 0.166}}, "gap_eV": {"r²SCAN": 3.761, "HSE06": 4.844, "dielectric-dependent hybrid": 6.209, "that hybrid with spin–orbit coupling": 6.21}, "structure_before_relaxing_A": {"symbols": ["O", "O", "O", "O", "O", "O", "O", "O", "O", "O", "O", "O", "In", "Al", "Al", "Al", "Al", "Al", "Al", "Ga"], "cell": [[12.254, 0.0, 0.0], [0.0, 3.039, 0.0], [-1.323737, 0.0, 5.512489]], "positions": [[1.876299, 0.0, 0.606374], [8.003299, 1.5195, 0.606374], [5.737784, 0.0, 1.41671], [11.864784, 1.5195, 1.41671], [9.555585, 0.0, 2.408958], [3.428585, 1.5195, 2.408958], [1.374678, 0.0, 3.103531], [7.501678, 1.5195, 3.103531], [5.19248, 0.0, 4.095779], [-0.93452, 1.5195, 4.095779], [9.053964, 0.0, 4.906115], [2.926964, 1.5195, 4.906115], [7.671987, 0.0, 1.730922], [1.544987, 1.5195, 1.730922], [3.258277, 0.0, 3.781567], [9.385277, 1.5195, 3.781567], [10.879774, 0.0, 1.13006], [4.752774, 1.5195, 1.13006], [0.050489, 0.0, 4.382429], [6.177489, 1.5195, 4.382429]]}, "structure_after_relaxing_A": {"symbols": ["O", "O", "O", "O", "O", "O", "O", "O", "O", "O", "O", "O", "In", "Al", "Al", "Al", "Al", "Al", "Al", "Ga"], "cell": [[12.254, 0.0, 0.0], [0.0, 3.039, 0.0], [-1.327297, 0.0, 5.536211]], "positions": [[1.778498, -0.0, 0.619462], [8.036559, 1.5195, 0.446779], [5.494121, -0.0, 1.317706], [11.905941, 1.5195, 1.469155], [9.747141, 0.0, 2.512076], [3.322596, 1.5195, 2.342003], [1.352571, -0.0, 3.151841], [7.608629, 1.5195, 3.296823], [5.054987, -0.0, 3.994982], [-0.833032, 1.5195, 4.171937], [9.298006, 0.0, 5.017751], [2.930978, 1.5195, 4.856803], [7.639269, -0.0, 1.774129], [1.495725, 1.5195, 1.746437], [3.176817, -0.0, 3.73032], [9.554209, 1.5195, 3.902682], [11.007252, 0.0, 1.213133], [4.597473, 1.5195, 1.055332], [0.055614, 0.0, 4.427047], [6.043674, 1.5195, 4.31571]]}}], "superlattice": {"thicknesses_A": {"β-Al₀.₅Ga₁.₅O₃": 13.9, "β-Al₁.₅In₀.₂₅Ga₀.₂₅O₃": 13.8}, "atoms_held": [1, 4, 7, 10, 13, 16, 19, 21, 23, 25, 26, 28, 31, 34, 37, 39, 41, 44, 46, 48, 51, 53, 54, 56, 58, 60, 63, 66, 69, 72, 75, 78, 80, 82, 85, 88, 91, 93, 95, 98], "structure_before_relaxing_A": {"symbols": ["O", "O", "O", "O", "O", "O", "O", "O", "O", "O", "O", "O", "O", "O", "O", "O", "O", "O", "O", "O", "O", "O", "O", "O", "O", "O", "O", "O", "O", "O", "Al", "Al", "Al", "Ga", "Ga", "Ga", "Al", "Al", "Ga", "Ga", "Ga", "Ga", "Ga", "Ga", "Ga", "Ga", "Ga", "Ga", "Ga", "Ga", "O", "O", "O", "O", "O", "O", "O", "O", "O", "O", "O", "O", "O", "O", "O", "O", "O", "O", "O", "O", "O", "O", "O", "O", "O", "O", "O", "O", "O", "O", "In", "In", "Al", "Al", "Al", "Al", "Al", "Al", "Al", "Al", "Al", "Al", "Al", "Al", "Al", "Al", "Al", "Ga", "Ga", "Ga"], "cell": [[12.254, 0.0, 0.0], [0.0, 3.039, 0.0], [5.417842, 0.0, 27.739948]], "positions": [[1.867598, 0.0, 0.611513], [12.714432, 0.0, 6.171281], [11.307266, 0.0, 11.731049], [7.915842, 1.5195, 0.636175], [6.508676, 1.5195, 6.195943], [5.10151, 1.5195, 11.755711], [5.770689, 0.0, 1.440242], [4.363523, 0.0, 7.00001], [2.956357, 0.0, 12.559778], [11.859585, 1.5195, 1.445513], [10.452419, 1.5195, 7.005281], [9.045253, 1.5195, 12.565049], [9.446113, 0.0, 2.381361], [8.038947, 0.0, 7.941129], [6.631781, 0.0, 13.500897], [3.41795, 1.5195, 2.460715], [2.010784, 1.5195, 8.020483], [12.857618, 1.5195, 13.580251], [1.400721, 0.0, 3.178407], [12.247555, 0.0, 8.738175], [7.428883, 1.5195, 3.099052], [6.021717, 1.5195, 8.65882], [5.076145, 0.0, 4.119525], [3.668979, 0.0, 9.679293], [11.241248, 1.5195, 4.114254], [9.834082, 1.5195, 9.674022], [8.979236, 0.0, 4.948254], [7.57207, 0.0, 10.508022], [2.930992, 1.5195, 4.923593], [13.777826, 1.5195, 10.483361], [7.609918, 0.0, 1.73803], [6.202752, 0.0, 7.297798], [4.795586, 0.0, 12.857566], [1.535847, 1.5195, 1.765128], [12.382681, 1.5195, 7.324896], [10.975515, 1.5195, 12.884664], [3.236915, 0.0, 3.821738], [14.083749, 0.0, 9.381506], [9.310986, 1.5195, 3.79464], [7.90382, 1.5195, 9.354408], [10.857076, 0.0, 1.156322], [9.44991, 0.0, 6.71609], [8.042744, 0.0, 12.275858], [4.765318, 1.5195, 1.150138], [3.358152, 1.5195, 6.709906], [14.204986, 1.5195, 12.269674], [12.243757, 0.0, 4.403445], [10.836591, 0.0, 9.963213], [6.081516, 1.5195, 4.40963], [4.67435, 1.5195, 9.969398], [9.850935, 0.0, 17.286988], [8.523638, 0.0, 22.823199], [3.854996, 1.5195, 17.114305], [14.781699, 1.5195, 22.650516], [13.566558, 0.0, 17.985232], [12.239261, 0.0, 23.521443], [7.724378, 1.5195, 18.136681], [6.397081, 1.5195, 23.672892], [5.565578, 0.0, 19.179602], [16.492281, 0.0, 24.715813], [11.395033, 1.5195, 19.009529], [10.067736, 1.5195, 24.54574], [10.752305, 0.0, 14.283156], [9.425008, 0.0, 19.819367], [8.097711, 0.0, 25.355578], [4.754363, 1.5195, 14.428138], [15.681066, 1.5195, 19.964349], [14.353769, 1.5195, 25.50056], [14.454721, 0.0, 15.126297], [13.127424, 0.0, 20.662508], [11.800127, 0.0, 26.198719], [8.566702, 1.5195, 15.303252], [7.239405, 1.5195, 20.839463], [5.912108, 1.5195, 26.375674], [6.44374, 0.0, 16.149066], [5.116443, 0.0, 21.685277], [16.043146, 0.0, 27.221488], [12.330712, 1.5195, 15.988118], [11.003415, 1.5195, 21.524329], [9.676118, 1.5195, 27.06054], [15.711706, 0.0, 18.441655], [14.384409, 0.0, 23.977866], [9.568162, 1.5195, 18.413963], [8.240865, 1.5195, 23.950174], [12.576551, 0.0, 14.861635], [11.249254, 0.0, 20.397846], [9.921957, 0.0, 25.934057], [6.699943, 1.5195, 15.033997], [5.372646, 1.5195, 20.570208], [16.299349, 1.5195, 26.106419], [6.825689, 0.0, 17.880659], [5.498392, 0.0, 23.41687], [12.66991, 1.5195, 17.722858], [11.342613, 1.5195, 23.259069], [9.455348, 0.0, 15.558362], [8.128051, 0.0, 21.094573], [6.800754, 0.0, 26.630784], [3.189408, 1.5195, 15.447025], [14.116111, 1.5195, 20.983236], [12.788814, 1.5195, 26.519447]]}, "structure_after_relaxing_A": {"symbols": ["O", "O", "O", "O", "O", "O", "O", "O", "O", "O", "O", "O", "O", "O", "O", "O", "O", "O", "O", "O", "O", "O", "O", "O", "O", "O", "O", "O", "O", "O", "Al", "Al", "Al", "Ga", "Ga", "Ga", "Al", "Al", "Ga", "Ga", "Ga", "Ga", "Ga", "Ga", "Ga", "Ga", "Ga", "Ga", "Ga", "Ga", "O", "O", "O", "O", "O", "O", "O", "O", "O", "O", "O", "O", "O", "O", "O", "O", "O", "O", "O", "O", "O", "O", "O", "O", "O", "O", "O", "O", "O", "O", "In", "In", "Al", "Al", "Al", "Al", "Al", "Al", "Al", "Al", "Al", "Al", "Al", "Al", "Al", "Al", "Al", "Ga", "Ga", "Ga"], "cell": [[12.254, 0.0, 0.0], [0.0, 3.039, 0.0], [5.417842, 0.0, 27.739948]], "positions": [[1.842472, 0.0, 0.563355], [12.714432, 0.0, 6.171281], [11.289619, -0.0, 11.746651], [7.89478, 1.5195, 0.663029], [6.508676, 1.5195, 6.195943], [5.157224, 1.5195, 11.771214], [5.760763, 0.0, 1.409542], [4.363523, 0.0, 7.00001], [3.007719, 0.0, 12.587], [11.864278, 1.5195, 1.498949], [10.452419, 1.5195, 7.005281], [9.037151, 1.5195, 12.546629], [9.443164, 0.0, 2.380625], [8.038947, 0.0, 7.941129], [6.696595, 0.0, 13.59599], [3.411982, 1.5195, 2.440612], [2.010784, 1.5195, 8.020483], [12.841368, 1.5195, 13.562715], [1.403851, 0.0, 3.174458], [12.247555, 0.0, 8.738175], [7.425171, 1.5195, 3.104207], [6.021717, 1.5195, 8.65882], [5.075804, -0.0, 4.10484], [3.668979, 0.0, 9.679293], [11.236901, 1.5195, 4.130571], [9.834082, 1.5195, 9.674022], [8.979236, 0.0, 4.948254], [7.566248, -0.0, 10.512212], [2.930992, 1.5195, 4.923593], [13.792865, 1.5195, 10.495064], [7.598545, 0.0, 1.768401], [6.202752, 0.0, 7.297798], [4.8806, 0.0, 12.894696], [1.538557, 1.5195, 1.739358], [12.382681, 1.5195, 7.324896], [10.945806, 1.5195, 12.901856], [3.227805, 0.0, 3.819186], [14.083749, 0.0, 9.381506], [9.319728, 1.5195, 3.800815], [7.90382, 1.5195, 9.354408], [10.87645, -0.0, 1.173907], [9.44991, 0.0, 6.71609], [8.035941, -0.0, 12.286609], [4.747218, 1.5195, 1.124571], [3.358152, 1.5195, 6.709906], [14.228608, 1.5195, 12.281224], [12.243757, 0.0, 4.403445], [10.834537, -0.0, 9.97544], [6.081516, 1.5195, 4.40963], [4.682246, 1.5195, 9.985705], [9.815753, -0.0, 17.270746], [8.523638, 0.0, 22.823199], [3.889107, 1.5195, 17.103859], [14.781699, 1.5195, 22.650516], [13.566558, 0.0, 17.985232], [12.228505, 0.0, 23.517731], [7.724378, 1.5195, 18.136681], [6.399896, 1.5195, 23.68608], [5.565578, 0.0, 19.179602], [16.478102, 0.0, 24.687048], [11.395033, 1.5195, 19.009529], [10.083458, 1.5195, 24.558616], [10.77863, -0.0, 14.339694], [9.425008, 0.0, 19.819367], [8.118636, 0.0, 25.359472], [4.74117, 1.5195, 14.258311], [15.681066, 1.5195, 19.964349], [14.335953, 1.5195, 25.518523], [14.493302, -0.0, 15.188906], [13.127424, 0.0, 20.662508], [11.860683, 0.0, 26.237996], [8.502581, 1.5195, 15.239256], [7.239405, 1.5195, 20.839463], [5.891904, 1.5195, 26.370846], [6.395584, -0.0, 16.128932], [5.116443, 0.0, 21.685277], [15.971209, 0.0, 27.121031], [12.33555, 1.5195, 16.020345], [11.003415, 1.5195, 21.524329], [9.741582, 1.5195, 27.067406], [15.711706, 0.0, 18.441655], [14.344442, -0.0, 23.983706], [9.568162, 1.5195, 18.413963], [8.252745, 1.5195, 23.956054], [12.632276, -0.0, 14.924781], [11.249254, 0.0, 20.397846], [9.973208, 0.0, 25.946726], [6.596375, 1.5195, 14.99381], [5.372646, 1.5195, 20.570208], [16.280519, 1.5195, 26.040453], [6.815597, -0.0, 17.865942], [5.498392, 0.0, 23.41687], [12.681319, 1.5195, 17.737366], [11.342613, 1.5195, 23.259069], [9.407147, -0.0, 15.540334], [8.128051, 0.0, 21.094573], [6.798171, -0.0, 26.599134], [3.262955, 1.5195, 15.401678], [14.116111, 1.5195, 20.983236], [12.833009, 1.5195, 26.651098]]}}, "run_times": ["r²SCAN relaxation of a strained layer in the DFT code, 2 runs (20 atoms): 18 to 46 s each on 16 vCPUs (AMD EPYC).", "r²SCAN bands and permittivity of a strained layer in the DFT code, 2 runs (20 atoms): 69 to 144 s each on 16 vCPUs (AMD EPYC, Intel Xeon).", "r²SCAN, HSE06, dielectric-dependent hybrid and spin–orbit levels of a strained layer in the DFT code, 2 runs (20 atoms): 55 to 126 s each on 16 vCPUs (AMD EPYC, Intel Xeon).", "r²SCAN relaxation of the superlattice (100 atoms): 102 s on 16 vCPUs (AMD EPYC)."]}